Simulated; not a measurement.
{"formula": "KMn2Ti2O7", "space_group": "Imm2", "property": "magnetic ground state among collinear orders", "method": {"name": "r²SCAN+U (U = 1.7 eV on Mn and 1.4 eV on Ti)", "program": "dft", "known_error": "On oxides and halides with a U in our tests, it told rightly whether a magnet has a net moment or is an antiferromagnet in 158 of 184, missed measured ordered moments by 0.3 μB on average, and gave an order to 10 of 11 that really have none. Its competing phases and elements may have used any of our builds. Put on one zero, their energies agreed within 0.13 meV per atom in nine of ten, but about one magnetic run in fifty ended in another state."}, "notes": ["The moments are spins alone, and a site's is that within a sphere whose radius is about 0.4 of its atom's shortest bond."], "caution": "Some of these results are doubtful; see the notes after them.", "structure": {"cell": {"a": 3.891, "b": 16.129, "c": 4.825}, "sites": [["K", "2a", 0, 0, 0], ["Mn", "4d", 0, 0.2536, 0.4347], ["Ti", "4d", 0, 0.3876, 0.9999], ["O", "2b", 0, 0.5, 0.9175], ["O", "4d", 0, 0.1286, 0.4254], ["O", "4d", 0, 0.2652, 0.8943], ["O", "4d", 0, 0.3772, 0.3627]], "relaxed_in": "r²SCAN+U (U = 1.7 eV on Mn and 1.4 eV on Ti)", "starting_structure": "a calculated one from the Alexandria database"}, "values": {"magnetic_order": "antiferromagnetic", "kind_of_order_is_decided_in_this_method": false, "net_moment_μB_per_formula_unit": 0.0, "site_moments_μB": {"Mn": [3.74, -3.74]}, "list_of_orders": [{"order": "the ground state's order (spins opposed in half of the Mn–Mn pairs at 3.15 Å, none at 3.89 Å and none at 7.85 Å)", "energy_meV_per_magnetic_atom": -31}, {"order": "spins opposed in half of the Mn–Mn pairs at 3.15 Å, none at 3.89 Å and all at 7.85 Å", "energy_meV_per_magnetic_atom": -31}, {"order": "spins opposed in all of the Mn–Mn pairs at 3.15 Å, none at 3.89 Å and all at 7.85 Å", "energy_meV_per_magnetic_atom": -25}, {"order": "spins opposed in all of the Mn–Mn pairs at 3.15 Å, none at 3.89 Å and none at 7.85 Å", "energy_meV_per_magnetic_atom": -25}, {"order": "parallel spins", "energy_meV_per_magnetic_atom": 0}, {"order": "spins opposed in half of the Mn–Mn pairs at 3.15 Å, all at 3.89 Å and all at 7.85 Å", "energy_meV_per_magnetic_atom": 153}]}, "ground_state": {"method": "r²SCAN+U", "program": "dft", "energy_above_hull_meV_per_atom": 67}, "notes_on_the_results": {"notes": ["By their coarse meshes of k-points, the list's energies can be several meV off.", "Spins are opposed in half of the Mn–Mn pairs at 3.10 Å and in none at 3.89 Å. The spins form (011) layers 2.3 Å apart, two up and two down. The pairs that O bridges at over 140° are Mn–O–Mn at 3.89 Å (159°), all parallel; and Mn–O–Mn at 4.82 Å (171°), all opposed.", "This is the lowest state found from ten collinear starts. The list's distances and energies, per Mn, are from rougher runs with fewer k-points, on the structure relaxed from parallel spins. With the two compared states relaxed and with the full k-points, this state lies 33 meV per Mn below parallel spins. The list leaves out further states, from −0.1 up.", "In its magnetic order, a distortion shifts atoms by up to 0.02 Å, which is averaged out in the structure that is given.", "The electrons with a U may settle in several states, and this is the lowest that a search found in this cell.", "The ground state's Fermi level lies about 1.0 eV above a gap of about 0.7 eV, with 2 electrons between them for every 24 atoms, and about 0.6 eV below a gap of about 0.6 eV, with 2 holes between them for every 24 atoms.", "The crystal comes out as a metal with its U, which suits insulators: a U favours moments, and an order of charges or orbitals that would open a gap can be missed."]}}